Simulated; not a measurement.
{"formula": "Be2(BO3)(OH)·H2O", "space_group": "P1", "property": "relaxed structure and formation energy", "method": {"name": "r²SCAN+rVV10", "program": "dft", "known_error": "On layered crystals in our tests, it missed measured formation enthalpies by 0.08 eV per atom and volumes by 1.9% on average. Its competing phases and elements may have used one too. Put on one zero, their energies agreed within 0.13 meV per atom in nine of ten, but about one magnetic run in fifty ended in another state."}, "notes": ["A learned potential took the relaxation's first steps, and DFT finished it. No distortion of lower symmetry was looked for, except any that an order of spins or orbitals brings, so the crystal may be unstable against one.", "The hull is built from a list of measured and predicted phases of these elements, in the same method. Most of those were relaxed by a learned potential and then loosely by DFT, which in a few left the potential's cell as it was.", "The formation energy leaves out zero-point energy, which matters with so much hydrogen.", "A label such as Be1 counts that element's sites, in the structure's order.", "The formation energy is relative to hcp Be, H₂ molecules, α-rhombohedral B and O₂ molecules.", "The relaxed crystal is itself among the listed phases, one from the Materials Project.", "The gap in r²SCAN+rVV10 is typically 20 to 30% too narrow, by our tests."], "caution": "Some of these results are doubtful; see the notes after them.", "values": {"formation_energy_eV_per_atom": -2.159, "energy_above_hull_meV_per_atom": 0, "cohesive_energy_eV_per_atom": 5.37, "band_gap_eV": 6.07, "gap_is_direct": false, "least_direct_gap_eV": 6.29, "density_g_per_cm3": 2.09, "volume_Å3_per_atom": 8.07, "magnetic_order": "none", "dimensions_of_bonding": 2, "is_polar": true, "nearest_neighbours_Å": {"H–O": 0.97, "B–O": 1.37, "Be–O": 1.6}, "neighbours": {"Be1 and Be2": "4 O at 1.60 to 1.65 Å [BeO₄ tetrahedron]", "H1 and H3": "1 O at 1.01 to 1.02 Å, facing 1 O at 1.57 to 1.61 Å (O–H···O 174 to 176°)", "H2": "1 O at 0.97 Å, facing 1 O at 1.97 Å (O–H···O 173°)", "B": "3 O at 1.37 Å", "O1": "1 H at 0.97 Å and 1 Be at 1.60 Å", "O2, O3 and O4": "1 B at 1.37 Å and 2 Be at 1.61 to 1.64 Å", "O5": "2 H at 1.01 and 1.02 Å (111° apart) and 1 Be at 1.65 Å"}, "shortest_distances_of_other_pairs_Å": {"Be–Be": 2.75}, "lowest_mixture_of_other_formulas": [{"formula": "Be2(BO3)(OH)", "space_group": "Pbca", "share_of_atoms": 0.727, "formation_energy_eV_per_atom": -2.566, "structure_is_from": "the Materials Project"}, {"formula": "H2O", "space_group": "R-3", "share_of_atoms": 0.273, "formation_energy_eV_per_atom": -1.067, "structure_is_from": "the Materials Project"}], "energy_above_that_mixture_meV_per_atom": -1}, "measured": ["Measured on Be2(BO3)(OH)(H2O) (berborite): density 2.05 g/cm³.", "Measured on Be2(BO3)(OH)(H2O) (berborite, 1T, P3): density 2.05 g/cm³ (calculated from X-ray cell)."], "structure": {"cell": {"a": 4.413, "b": 4.427, "c": 5.241, "alpha": 91.36, "beta": 91.08, "gamma": 119.84}, "sites": [["Be", "1a", 0, 0, 0], ["Be", "1a", 0.3391, 0.678, 0.2064], ["H", "1a", 0.1253, 0.8639, 0.6099], ["H", "1a", 0.2359, 0.4684, 0.583], ["H", "1a", 0.7478, 0.8681, 0.6072], ["B", "1a", 0.6704, 0.3404, 0.0981], ["O", "1a", 0.3456, 0.6987, 0.5123], ["O", "1a", 0.3617, 0.0321, 0.1011], ["O", "1a", 0.6708, 0.6499, 0.101], ["O", "1a", 0.9797, 0.3398, 0.0917], ["O", "1a", 0.9941, 0.9798, 0.6845]], "relaxed_in": "r²SCAN+rVV10", "before_relaxation": {"source": "a calculated one from the Open Quantum Materials Database", "space_group": "P1", "cell": {"a": 4.404, "b": 4.417, "c": 5.174, "alpha": 90.4, "beta": 91.07, "gamma": 119.81}, "sites": [["Be", "1a", 0, 0, 0], ["Be", "1a", 0.337, 0.6742, 0.2102], ["H", "1a", 0.1191, 0.8446, 0.6112], ["H", "1a", 0.2183, 0.4392, 0.5871], ["H", "1a", 0.7302, 0.8478, 0.6104], ["B", "1a", 0.6705, 0.3405, 0.101], ["O", "1a", 0.3337, 0.6793, 0.5216], ["O", "1a", 0.3611, 0.0313, 0.1051], ["O", "1a", 0.6713, 0.6507, 0.1083], ["O", "1a", 0.9815, 0.3407, 0.0895], ["O", "1a", 0.9861, 0.9683, 0.6809]]}}, "notes_on_the_results": {"notes": ["Through its 4 O, each Be shares corners with 3 Be (Be–O–Be 116 to 118°) and 3 B. Through its 3 O, B shares corners with 6 Be.", "The strongest bonds, judged by their lengths, form layers, and the shortest contact between those is H–O at 1.57 Å. Between atoms other than H it is O–O at 2.59 Å.", "Another structure of this formula, one from the Materials Project in space group P2_1, is level with the crystal, and has nearly the same volume.", "No moments survive from a start with parallel spins.", "The band gap is indirect, from the zone-boundary point k = (0, 0.5, 0) to Γ. The least direct gap lies at Γ. Here k is in the reciprocal axes of the conventional cell."]}, "run_times": {"relaxation_and_ground_state": ["r²SCAN+rVV10 single point (11 atoms, 120 k-points, spin-polarised): 6 s on 16 vCPUs (AMD EPYC).", "r²SCAN+rVV10 relaxation, 2 runs (11 atoms): 9 s (120 k-points, 8 steps) and 9 s (504 k-points, 2 steps) on 16 vCPUs (AMD EPYC).", "r²SCAN+rVV10 single point with band energies (11 atoms, 120 k-points, bands at 325 k-points): 9 s on 16 vCPUs (AMD EPYC).", "r²SCAN+rVV10 single point with band energies (11 atoms, 120 k-points, bands at 14 k-points): 5 s on 4 vCPUs (AMD EPYC).", "Together these used 9.1 vCPU-minutes."]}}